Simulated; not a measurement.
{"formula": "TlBiCu2Cl6", "space_group": "R-3", "property": "relaxed structure and formation energy", "method": {"name": "r²SCAN+rVV10", "program": "dft"}, "notes": ["A learned potential took the relaxation's first steps, and DFT finished it. No distortion of lower symmetry was looked for, except any that an order of spins or orbitals brings, so the crystal may be unstable against one.", "The values with spin–orbit coupling rest on a further run, with no atom moved. All the others leave it out. In our tests on four compounds of Pb, formation energies lay 0.12 eV per atom below measured enthalpies on average without the coupling, and 0.03 below with it.", "The hull is built from a list of measured and predicted phases of these elements, in the same method. Most of those were relaxed by a learned potential and then loosely by DFT, which in a few left the potential's cell as it was.", "In our tests the cohesive energies of 22 transition metals missed by 0.4 eV per atom on average, and a compound carries its elements' errors in proportion.", "Without spin–orbit coupling, which lowers free atoms of Tl, Pb, Bi and Po, the cohesive energy is too high.", "Our list of phases has no other structure of this formula, so none was compared.", "r²SCAN binds monovalent Cu in halides too weakly against divalent Cu and the metal, by 0.3 to 0.5 eV for each Cu atom in our tests against measurement. So it makes the real CuCl, CuBr and CuI unstable, and halides with less Cu too stable.", "r²SCAN+rVV10 puts Cu's and Ag's filled d levels too high, so such a compound's gap is typically 1 to 2 eV too narrow, and can close.", "With spin–orbit coupling a gap in r²SCAN+rVV10 is usually too narrow, so it needn't be nearer the real one than the gap without."], "values": {"formation_energy_eV_per_atom": -0.942, "energy_above_hull_meV_per_atom": 68, "cohesive_energy_eV_per_atom": 3.05, "band_gap_eV": 2.18, "gap_is_direct": false, "least_direct_gap_eV": 2.22, "density_g_per_cm3": 4.47, "volume_Å3_per_atom": 27.99, "magnetic_order": "none", "formation_energy_with_spin_orbit_eV_per_atom": -0.886, "band_gap_with_spin_orbit_eV": 1.32, "least_direct_gap_with_spin_orbit_eV": 1.35, "dimensions_of_bonding": 3, "is_polar": false, "nearest_neighbours_Å": {"Cu–Cl": 2.21, "Bi–Cl": 2.73, "Tl–Cl": 3.12}, "neighbours": {"Tl": "6 Cl at 3.12 Å [TlCl₆ octahedron]", "Bi": "6 Cl at 2.73 Å [BiCl₆ octahedron]", "Cu": "3 Cl at 2.21 Å [CuCl₃ trigonal plane]", "Cl": "1 Cu at 2.21 Å, 1 Bi at 2.73 Å (Cu–Cl–Bi 121°) and 1 Tl at 3.12 Å"}, "lowest_mixture_of_other_formulas": [{"formula": "Tl2BiCl5", "space_group": "Pnma", "share_of_atoms": 0.4, "formation_energy_eV_per_atom": -1.276, "structure_is_from": "Alexandria"}, {"formula": "Cu3Cl4", "space_group": "I-42m", "share_of_atoms": 0.35, "formation_energy_eV_per_atom": -0.725, "structure_is_from": "OQMD"}, {"formula": "BiCl3", "space_group": "Cmc2_1", "share_of_atoms": 0.2, "formation_energy_eV_per_atom": -1.23, "structure_is_from": "our own calculations"}, {"formula": "Cu", "share_of_atoms": 0.05}], "energy_above_that_mixture_meV_per_atom": 68}, "structure": {"cell": {"a": 7.038, "c": 19.577}, "sites": [["Tl", "3a", 0, 0, 0], ["Bi", "3b", 0, 0, 0.5], ["Cu", "6c", 0, 0, 0.24], ["Cl", "18f", 0.0039, 0.3715, 0.912]], "relaxed_in": "r²SCAN+rVV10", "before_relaxation": {"source": "a calculated one from the Alexandria database", "space_group": "R-3", "cell": {"a": 7.008, "c": 21.677}, "sites": [["Tl", "3a", 0, 0, 0], ["Bi", "3b", 0, 0, 0.5], ["Cu", "6c", 0, 0, 0.2367], ["Cl", "18f", 0.0014, 0.3643, 0.9074]]}}, "notes_on_the_results": {"notes": ["Through its 6 Cl, Tl shares corners with 6 Bi and 6 Cu. Through its 6 Cl, Bi shares corners with 6 Tl and 6 Cu. Through its 3 Cl, Cu shares corners with 3 Tl and 3 Bi.", "The formation energy is relative to hcp Tl, rhombohedral Bi, fcc Cu and Cl₂ molecules.", "No moments survive from a start with parallel spins.", "The band gap is indirect, from the zone-boundary point k = (0, 0.5, 1) to Γ. The least direct gap lies at Γ. Here k is in the reciprocal axes of the conventional cell."], "on_the_method": {"known_error": "On compounds with a large volume per atom in our tests, it missed measured formation enthalpies by 0.06 eV per atom and volumes by 1.7% on average. Its competing phases and elements may have used any of our builds. Put on one zero, their energies agreed within 0.13 meV per atom in nine of ten, but about one magnetic run in fifty ended in another state."}}, "run_times": {"relaxation_and_ground_state": ["The learned potential PET-MAD, first guess at the structure, which DFT may not use (10 atoms): 20 s on 4 vCPUs (Intel Xeon).", "r²SCAN+rVV10 single point, 2 runs (10 atoms): 7 s (25 k-points) and 9 s (50 k-points, spin-polarised) on 4 vCPUs (AMD EPYC).", "r²SCAN+rVV10 relaxation, 3 runs (10 atoms): from 3 s (50 k-points, 2 steps) to 7 s (50 k-points, 8 steps) on 16 vCPUs (AMD EPYC), summing to 13 s.", "r²SCAN+rVV10 single point with band energies, 2 runs (10 atoms, 50 k-points): 6 s (bands at 10 k-points) and 13 s (bands at 41 k-points) on 4 vCPUs (AMD EPYC).", "r²SCAN+rVV10+SOC single point with band energies, 2 runs (10 atoms, 25 k-points): 4 s (with a search for the band edges over many further k-points) and 9 s (bands at 8 k-points) on 16 vCPUs.", "Together these used 11 vCPU-minutes."]}}